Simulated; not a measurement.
{"formula": "SrRhAs", "space_group": "I4_1md", "property": "Bader charges", "method": {"name": "r²SCAN, with Bader's analysis of the density", "program": "our DFT code", "known_error": "In our tests on over 100 crystals, our DFT code's and VASP's mean charges of an element differed by 0.01 e in the median, and by about 0.3 e at most, in perchlorates, where our DFT code's match a calculation with all the electrons."}, "notes": ["A Bader charge is not an oxidation state: in a salt it's usually smaller, and in an alloy it also counts how the atoms share the space.", "Our own script averages the atoms' charges, and gives any maximum of the density on a bond between two like atoms of a non-metal or metalloid to those atoms.", "Electrons between the atoms, as in an electride, count as an atom's unless the density has a maximum there."], "caution": "The crystal's structure or ground state is in some doubt; see the notes after the results.", "structure": {"cell": {"a": 4.392, "c": 14.107}, "sites": [["Sr", "4a", 0, 0, 0], ["Rh", "4a", 0, 0, 0.4119], ["As", "4a", 0, 0, 0.5825]], "relaxed_in": "r²SCAN", "starting_structure": "a calculated one from the Alexandria database"}, "values": {"mean_charges_e": {"Sr": 1.41, "Rh": -0.7, "As": -0.71}, "mean_basin_volumes_Å3": {"Sr": 18.4, "Rh": 24.5, "As": 25.1}}, "ground_state": {"method": "r²SCAN", "program": "our DFT code", "energy_above_hull_meV_per_atom": 45, "magnetic_order": "none"}, "notes_on_the_results": {"notes": ["The remaining notes are on the crystal's structure and ground state.", "The crystal lies 45 meV per atom above another structure of this formula, one from OQMD in space group P2_13."]}, "run_times": {"this_property": ["Our DFT code, r²SCAN single point with Bader charges (6 atoms, 800 k-points): 34 s on 4 vCPUs (Intel Xeon)."]}}